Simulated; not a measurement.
{"material": "amorphous Dy₀.₆Er₀.₄O₁.₅ on 4H-SiC", "family": "amorphous insulators on GaN and silicon carbide", "design": {"channel": "4H-SiC", "host": "Dy", "guest": "Er", "share": 0.4, "nitrogen": 0}, "what": "one periodic stack of amorphous Dy₀.₆Er₀.₄O₁.₅ and 4H-SiC(0001), with two interfaces", "formula": "Dy23Er15C120H24O69Si120", "method": "Quenched from the melt with the learned potential PET-MAD, and partly relaxed in r²SCAN (our DFT code) with the channel's inner planes held. The barriers use this stack's line-up, HSE06 edges for the channel, and dielectric-dependent PBE0 edges for the vibrating glass. The channel is two mirrored halves, whose backs are capped with hydrogen and face each other across a gap.", "check_against_measurements": {"summary": "Barriers for holes were compared with 18 photoemission values from three groups, mostly of simple oxides on GaN. A change of insulator within one group's values was 0.63 eV off, against 1.03 eV for predicting no change, but among the metal oxides alone it was hardly better than predicting no change. Barriers for electrons failed the same check (1.6 eV off, no better than no change), and oxynitrides, the interface's own dipole and the other properties are unchecked.", "properties": {"barrier for holes": {"bar": "missed, with an error in a change of 0.63 eV, where 0.5 was allowed and predicting no change gives 1.03", "least_change_taken_as_resolved": "0.65 eV"}}, "failed": {"barrier for electrons": "an error in a change of 1.63 eV, against a bar of 0.50 and 1.60 for predicting no change"}}, "known_limit": "Against 12 measured cases on GaN and SiC, ten of this method's conduction edges were within about 0.8 eV, as often high as low. MgO's was about 3 eV too low, and that of an oxide of Al and Ti 1.5 eV too high. So a change in the barrier for electrons between insulators was no better than predicting none. Where our DFT code holds a lanthanide's 4f shell in the core, it uses pslibrary's PAW files with an added f projector. That projector was set by agreement with VASP, so a repeat in VASP isn't wholly independent.", "caveats": ["The learned potential treated Dy as Y. DFT has Dy with its 4f shell in the core, so the edges leave out any 4f levels.", "The learned potential treated Er as Y. DFT has Er with its 4f shell in the core, so the edges leave out any 4f levels.", "By our own rule, a cell is partly crystallised if its cations' strongest Bragg peak is over half a perfect crystal's. Glassy ones have 0.15 to 0.4 of it, and some lie between.", "The hybrid's gaps of these glasses can miss those of real films by about 2 eV either way. Silica's is 9.9 eV against a measured 8.9 (Afanas'ev and Stesmans, 2000), and MgO's barriers on GaN are 2.3 eV for holes and 0.1 for electrons, against a measured 1.2 and 2.8 (Supardan and colleagues, 2019)."], "quench_ps": 13.8, "partly_crystallised": false, "strongest_bragg_peak_of_the_cations": 0.264, "barriers_ev": {"electrons": -0.368, "holes": 2.814}, "r2scan_gap_at_one_k_point_ev": 1.901, "largest_force_left_ev_angstrom": 0.105, "structure_from_learned_potential": {"lattice_angstrom": [[9.228, 5.328, 0.0], [-9.228, 5.328, 0.0], [0.0, 0.0, 45.732]], "sites_fractional": [["Si", 0.0014, 0.5128, 0.5997], ["Si", 0.1709, 0.8423, 0.6011], ["Si", 0.9967, 0.0031, 0.599], ["Si", 0.1738, 0.3399, 0.5998], ["Si", 0.3374, 0.673, 0.5998], ["Si", 0.3337, 0.1704, 0.5992], ["Si", 0.502, 0.5032, 0.5991], ["Si", 0.6678, 0.8433, 0.6006], ["Si", 0.5018, 0.0067, 0.5998], ["Si", 0.6653, 0.3337, 0.5993], ["Si", 0.8374, 0.6768, 0.5995], ["Si", 0.8374, 0.1734, 0.5981], ["C", 0.1698, 0.6745, 0.5862], ["C", 0.3354, 0.0054, 0.5857], ["C", 0.1664, 0.17, 0.5859], ["C", 0.3367, 0.5048, 0.5854], ["C", 0.502, 0.84, 0.5859], ["C", 0.5006, 0.336, 0.5853], ["C", 0.6685, 0.674, 0.5866], ["C", 0.8335, 0.0049, 0.5849], ["C", 0.6692, 0.1711, 0.5852], ["C", 0.8317, 0.5051, 0.5862], ["C", 0.0033, 0.8393, 0.5857], ["C", 0.0058, 0.3433, 0.5866], ["Si", 0.1672, 0.6682, 0.5447], ["Si", 0.3334, 0.0005, 0.5445], ["Si", 0.1665, 0.1671, 0.5444], ["Si", 0.3337, 0.5006, 0.5443], ["Si", 0.5004, 0.8345, 0.5446], ["Si", 0.5, 0.3335, 0.5442], ["Si", 0.6669, 0.6682, 0.5447], ["Si", 0.8329, 0.0003, 0.544], ["Si", 0.6667, 0.1671, 0.5441], ["Si", 0.8329, 0.5008, 0.5445], ["Si", 0.0007, 0.8342, 0.5444], ["Si", 0.0015, 0.3355, 0.5446], ["C", 0.1667, 0.5, 0.5305], ["C", 0.3333, 0.8333, 0.5305], ["C", 0.1667, 1.0, 0.5305], ["C", 0.3333, 0.3333, 0.5305], ["C", 0.5, 0.6667, 0.5305], ["C", 0.5, 0.1667, 0.5305], ["C", 0.6667, 0.5, 0.5305], ["C", 0.8333, 0.8333, 0.5305], ["C", 0.6667, 1.0, 0.5305], ["C", 0.8333, 0.3333, 0.5305], ["C", 0.0, 0.6667, 0.5305], ["C", 0.0, 0.1667, 0.5305], ["Si", 0.1667, 0.5, 0.4891], ["Si", 0.3333, 0.8333, 0.4891], ["Si", 0.1667, 1.0, 0.4891], ["Si", 0.3333, 0.3333, 0.4891], ["Si", 0.5, 0.6667, 0.4891], ["Si", 0.5, 0.1667, 0.4891], ["Si", 0.6667, 0.5, 0.4891], ["Si", 0.8333, 0.8333, 0.4891], ["Si", 0.6667, 1.0, 0.4891], ["Si", 0.8333, 0.3333, 0.4891], ["Si", 0.0, 0.6667, 0.4891], ["Si", 0.0, 0.1667, 0.4891], ["C", 0.1667, 0.6667, 0.4753], ["C", 0.3333, 0.0, 0.4753], ["C", 0.1667, 0.1667, 0.4753], ["C", 0.3333, 0.5, 0.4753], ["C", 0.5, 0.8333, 0.4753], ["C", 0.5, 0.3333, 0.4753], ["C", 0.6667, 0.6667, 0.4753], ["C", 0.8333, 0.0, 0.4753], ["C", 0.6667, 0.1667, 0.4753], ["C", 0.8333, 0.5, 0.4753], ["C", 0.0, 0.8333, 0.4753], ["C", 0.0, 0.3333, 0.4753], ["Si", 0.1667, 0.6667, 0.4341], ["Si", 0.3333, 0.0, 0.4341], ["Si", 0.1667, 0.1667, 0.4341], ["Si", 0.3333, 0.5, 0.4341], ["Si", 0.5, 0.8333, 0.4341], ["Si", 0.5, 0.3333, 0.4341], ["Si", 0.6667, 0.6667, 0.4341], ["Si", 0.8333, 0.0, 0.4341], ["Si", 0.6667, 0.1667, 0.4341], ["Si", 0.8333, 0.5, 0.4341], ["Si", 0.0, 0.8333, 0.4341], ["Si", 0.0, 0.3333, 0.4341], ["C", 1.0, 0.5, 0.4204], ["C", 0.1667, 0.8333, 0.4204], ["C", 0.0, 0.0, 0.4204], ["C", 0.1667, 0.3333, 0.4204], ["C", 0.3333, 0.6667, 0.4204], ["C", 0.3333, 0.1667, 0.4204], ["C", 0.5, 0.5, 0.4204], ["C", 0.6667, 0.8333, 0.4204], ["C", 0.5, 1.0, 0.4204], ["C", 0.6667, 0.3333, 0.4204], ["C", 0.8333, 0.6667, 0.4204], ["C", 0.8333, 0.1667, 0.4204], ["Si", 1.0, 0.5, 0.379], ["Si", 0.1667, 0.8333, 0.379], ["Si", 0.0, 0.0, 0.379], ["Si", 0.1667, 0.3333, 0.379], ["Si", 0.3333, 0.6667, 0.379], ["Si", 0.3333, 0.1667, 0.379], ["Si", 0.5, 0.5, 0.379], ["Si", 0.6667, 0.8333, 0.379], ["Si", 0.5, 1.0, 0.379], ["Si", 0.6667, 0.3333, 0.379], ["Si", 0.8333, 0.6667, 0.379], ["Si", 0.8333, 0.1667, 0.379], ["C", 0.1667, 0.6667, 0.3652], ["C", 0.3333, 0.0, 0.3652], ["C", 0.1667, 0.1667, 0.3652], ["C", 0.3333, 0.5, 0.3652], ["C", 0.5, 0.8333, 0.3652], ["C", 0.5, 0.3333, 0.3652], ["C", 0.6667, 0.6667, 0.3652], ["C", 0.8333, 0.0, 0.3652], ["C", 0.6667, 0.1667, 0.3652], ["C", 0.8333, 0.5, 0.3652], ["C", 0.0, 0.8333, 0.3652], ["C", 0.0, 0.3333, 0.3652], ["H", 0.1667, 0.6667, 0.3418], ["H", 0.3333, 0.0, 0.3418], ["H", 0.1667, 0.1667, 0.3418], ["H", 0.3333, 0.5, 0.3418], ["H", 0.5, 0.8333, 0.3418], ["H", 0.5, 0.3333, 0.3418], ["H", 0.6667, 0.6667, 0.3418], ["H", 0.8333, 0.0, 0.3418], ["H", 0.6667, 0.1667, 0.3418], ["H", 0.8333, 0.5, 0.3418], ["H", 0.0, 0.8333, 0.3418], ["H", 0.0, 0.3333, 0.3418], ["Si", 0.9985, 0.4983, 0.0006], ["Si", 0.1674, 0.8341, 0.9976], ["Si", 0.0012, 0.0057, 0.9994], ["Si", 0.1679, 0.3349, 0.9998], ["Si", 0.3309, 0.6647, 0.0002], ["Si", 0.3338, 0.1712, 0.9985], ["Si", 0.5036, 0.5061, 0.9998], ["Si", 0.6759, 0.8337, 0.9997], ["Si", 0.5053, 0.9932, 0.9997], ["Si", 0.6586, 0.3252, 0.9995], ["Si", 0.8305, 0.658, 0.9999], ["Si", 0.8299, 0.1669, 0.9999], ["C", 0.1655, 0.668, 0.0134], ["C", 0.3361, 0.0012, 0.0114], ["C", 0.1683, 0.1686, 0.0135], ["C", 0.3332, 0.5, 0.0137], ["C", 0.5028, 0.8279, 0.0136], ["C", 0.4983, 0.3353, 0.0133], ["C", 0.6701, 0.6668, 0.0143], ["C", 0.8349, 0.0027, 0.0139], ["C", 0.6638, 0.1633, 0.0141], ["C", 0.8294, 0.4929, 0.0139], ["C", 0.9994, 0.8333, 0.0118], ["C", 0.0004, 0.3325, 0.0135], ["Si", 0.1664, 0.6674, 0.0548], ["Si", 0.3338, 0.0004, 0.054], ["Si", 0.1671, 0.1671, 0.0549], ["Si", 0.3333, 0.4999, 0.055], ["Si", 0.5008, 0.8324, 0.0549], ["Si", 0.4996, 0.3336, 0.0547], ["Si", 0.6673, 0.6667, 0.0552], ["Si", 0.8335, 0.0004, 0.055], ["Si", 0.666, 0.1661, 0.0551], ["Si", 0.8323, 0.4985, 0.055], ["Si", 0.0, 0.8334, 0.0541], ["Si", 0.0001, 0.3331, 0.0549], ["C", 0.1667, 0.5, 0.0687], ["C", 0.3333, 0.8333, 0.0687], ["C", 0.1667, 1.0, 0.0687], ["C", 0.3333, 0.3333, 0.0687], ["C", 0.5, 0.6667, 0.0687], ["C", 0.5, 0.1667, 0.0687], ["C", 0.6667, 0.5, 0.0687], ["C", 0.8333, 0.8333, 0.0687], ["C", 0.6667, 1.0, 0.0687], ["C", 0.8333, 0.3333, 0.0687], ["C", 0.0, 0.6667, 0.0687], ["C", 0.0, 0.1667, 0.0687], ["Si", 0.1667, 0.5, 0.1101], ["Si", 0.3333, 0.8333, 0.1101], ["Si", 0.1667, 1.0, 0.1101], ["Si", 0.3333, 0.3333, 0.1101], ["Si", 0.5, 0.6667, 0.1101], ["Si", 0.5, 0.1667, 0.1101], ["Si", 0.6667, 0.5, 0.1101], ["Si", 0.8333, 0.8333, 0.1101], ["Si", 0.6667, 1.0, 0.1101], ["Si", 0.8333, 0.3333, 0.1101], ["Si", 0.0, 0.6667, 0.1101], ["Si", 0.0, 0.1667, 0.1101], ["C", 0.1667, 0.6667, 0.1239], ["C", 0.3333, 0.0, 0.1239], ["C", 0.1667, 0.1667, 0.1239], ["C", 0.3333, 0.5, 0.1239], ["C", 0.5, 0.8333, 0.1239], ["C", 0.5, 0.3333, 0.1239], ["C", 0.6667, 0.6667, 0.1239], ["C", 0.8333, 0.0, 0.1239], ["C", 0.6667, 0.1667, 0.1239], ["C", 0.8333, 0.5, 0.1239], ["C", 0.0, 0.8333, 0.1239], ["C", 0.0, 0.3333, 0.1239], ["Si", 0.1667, 0.6667, 0.1652], ["Si", 0.3333, 0.0, 0.1652], ["Si", 0.1667, 0.1667, 0.1652], ["Si", 0.3333, 0.5, 0.1652], ["Si", 0.5, 0.8333, 0.1652], ["Si", 0.5, 0.3333, 0.1652], ["Si", 0.6667, 0.6667, 0.1652], ["Si", 0.8333, 0.0, 0.1652], ["Si", 0.6667, 0.1667, 0.1652], ["Si", 0.8333, 0.5, 0.1652], ["Si", 0.0, 0.8333, 0.1652], ["Si", 0.0, 0.3333, 0.1652], ["C", 1.0, 0.5, 0.1788], ["C", 0.1667, 0.8333, 0.1788], ["C", 0.0, 0.0, 0.1788], ["C", 0.1667, 0.3333, 0.1788], ["C", 0.3333, 0.6667, 0.1788], ["C", 0.3333, 0.1667, 0.1788], ["C", 0.5, 0.5, 0.1788], ["C", 0.6667, 0.8333, 0.1788], ["C", 0.5, 1.0, 0.1788], ["C", 0.6667, 0.3333, 0.1788], ["C", 0.8333, 0.6667, 0.1788], ["C", 0.8333, 0.1667, 0.1788], ["Si", 1.0, 0.5, 0.2202], ["Si", 0.1667, 0.8333, 0.2202], ["Si", 0.0, 0.0, 0.2202], ["Si", 0.1667, 0.3333, 0.2202], ["Si", 0.3333, 0.6667, 0.2202], ["Si", 0.3333, 0.1667, 0.2202], ["Si", 0.5, 0.5, 0.2202], ["Si", 0.6667, 0.8333, 0.2202], ["Si", 0.5, 1.0, 0.2202], ["Si", 0.6667, 0.3333, 0.2202], ["Si", 0.8333, 0.6667, 0.2202], ["Si", 0.8333, 0.1667, 0.2202], ["C", 0.1667, 0.6667, 0.234], ["C", 0.3333, 0.0, 0.234], ["C", 0.1667, 0.1667, 0.234], ["C", 0.3333, 0.5, 0.234], ["C", 0.5, 0.8333, 0.234], ["C", 0.5, 0.3333, 0.234], ["C", 0.6667, 0.6667, 0.234], ["C", 0.8333, 0.0, 0.234], ["C", 0.6667, 0.1667, 0.234], ["C", 0.8333, 0.5, 0.234], ["C", 0.0, 0.8333, 0.234], ["C", 0.0, 0.3333, 0.234], ["H", 0.1667, 0.6667, 0.2574], ["H", 0.3333, 0.0, 0.2574], ["H", 0.1667, 0.1667, 0.2574], ["H", 0.3333, 0.5, 0.2574], ["H", 0.5, 0.8333, 0.2574], ["H", 0.5, 0.3333, 0.2574], ["H", 0.6667, 0.6667, 0.2574], ["H", 0.8333, 0.0, 0.2574], ["H", 0.6667, 0.1667, 0.2574], ["H", 0.8333, 0.5, 0.2574], ["H", 0.0, 0.8333, 0.2574], ["H", 0.0, 0.3333, 0.2574], ["O", 0.9695, 0.0427, 0.9037], ["O", 0.3975, 0.346, 0.7761], ["Dy", 0.3732, 0.5456, 0.6666], ["O", 0.9504, 0.5756, 0.8407], ["Er", 0.9428, 0.2239, 0.725], ["O", 0.5451, 0.8291, 0.8627], ["Er", 0.2428, 0.4129, 0.7992], ["O", 0.1682, 0.7771, 0.7211], ["O", 0.0225, 0.8998, 0.6907], ["O", 0.4879, 0.1075, 0.8957], ["O", 0.3798, 0.5676, 0.9096], ["Dy", 0.0775, 0.713, 0.6735], ["O", 0.7961, 0.9939, 0.7008], ["O", 0.9266, 0.8618, 0.8498], ["Er", 0.3881, 0.0309, 0.9388], ["Er", 0.3619, 0.9763, 0.7331], ["O", 0.8293, 0.2755, 0.6886], ["Er", 0.6623, 0.1879, 0.7897], ["O", 0.8437, 0.6893, 0.6359], ["Dy", 0.0154, 0.3655, 0.6596], ["O", 0.5215, 0.0324, 0.698], ["O", 0.2814, 0.7907, 0.8302], ["Dy", 0.9974, 0.8274, 0.7389], ["O", 0.3407, 0.8232, 0.9123], ["O", 0.1509, 0.1767, 0.8168], ["O", 0.3298, 0.1696, 0.6351], ["Dy", 0.1504, 0.1105, 0.6662], ["O", 0.1173, 0.2558, 0.6955], ["O", 0.7209, 0.4088, 0.8908], ["Dy", 0.8942, 0.8282, 0.9365], ["O", 0.6083, 0.6506, 0.6839], ["Dy", 0.3176, 0.1255, 0.7993], ["Er", 0.9264, 0.1192, 0.8038], ["Dy", 0.5952, 0.4863, 0.8028], ["O", 0.6901, 0.9786, 0.7918], ["O", 0.1752, 0.8377, 0.9612], ["Dy", 0.4207, 0.7876, 0.7968], ["O", 0.9892, 0.4502, 0.7398], ["Er", 0.5093, 0.7603, 0.9357], ["Dy", 0.7822, 0.9259, 0.8716], ["O", 0.2627, 0.0295, 0.8472], ["Er", 0.983, 0.3872, 0.8588], ["O", 0.209, 0.5841, 0.7811], ["O", 0.5033, 0.496, 0.6349], ["Dy", 0.3544, 0.3786, 0.9345], ["O", 0.0024, 0.0232, 0.9638], ["O", 0.576, 0.3688, 0.7007], ["Er", 0.688, 0.5067, 0.6614], ["Dy", 0.8204, 0.8393, 0.6694], ["Dy", 0.5152, 0.285, 0.8687], ["O", 0.9955, 0.3968, 0.9078], ["O", 0.4353, 0.8026, 0.7463], ["Dy", 0.6821, 0.0441, 0.6659], ["O", 0.507, 0.5246, 0.9642], ["O", 0.3475, 0.6718, 0.6348], ["O", 0.7555, 0.7718, 0.7455], ["Er", 0.1313, 0.1289, 0.8645], ["O", 0.3685, 0.4976, 0.7216], ["O", 0.009, 0.7426, 0.7834], ["Dy", 0.2608, 0.2504, 0.7335], ["O", 0.7314, 0.1652, 0.7461], ["O", 0.8228, 0.1721, 0.9645], ["O", 0.8234, 0.6379, 0.9643], ["O", 0.201, 0.4427, 0.8465], ["Er", 0.3958, 0.9134, 0.8692], ["O", 0.6766, 0.8645, 0.6365], ["Dy", 0.9826, 0.2081, 0.9352], ["O", 0.1852, 0.3409, 0.6363], ["O", 0.514, 0.9731, 0.9641], ["O", 0.9808, 0.9977, 0.6347], ["Er", 0.4751, 0.1643, 0.6685], ["Dy", 0.2285, 0.6033, 0.7312], ["O", 0.1713, 0.3365, 0.9632], ["O", 0.7217, 0.7477, 0.9023], ["O", 0.3294, 0.2899, 0.8882], ["Dy", 0.8148, 0.627, 0.8742], ["O", 0.5412, 0.2678, 0.8197], ["Dy", 0.6645, 0.9232, 0.7422], ["O", 0.6396, 0.3075, 0.964], ["Er", 0.4287, 0.5805, 0.8631], ["O", 0.6527, 0.3244, 0.6354], ["O", 0.3221, 0.6613, 0.9644], ["O", 0.9942, 0.5273, 0.6357], ["Er", 0.8088, 0.444, 0.9352], ["O", 0.9973, 0.4981, 0.9648], ["O", 0.4367, 0.0192, 0.7809], ["O", 0.9197, 0.1472, 0.852], ["Dy", 0.7693, 0.382, 0.7228], ["O", 0.6971, 0.833, 0.964], ["O", 0.9646, 0.6767, 0.9122], ["Er", 0.5959, 0.5655, 0.7261], ["O", 0.8534, 0.6012, 0.6995], ["O", 0.5093, 0.0223, 0.6354], ["Dy", 0.082, 0.8044, 0.8278], ["O", 0.0757, 0.2373, 0.7628], ["O", 0.3076, 0.125, 0.7001], ["Dy", 0.9742, 0.5211, 0.7853], ["O", 0.1981, 0.0348, 0.7556], ["O", 0.8957, 0.3074, 0.8081], ["O", 0.1729, 0.8519, 0.6365], ["O", 0.8454, 0.1808, 0.6337], ["O", 0.3338, 0.1817, 0.9621], ["O", 0.1765, 0.5639, 0.6841], ["Dy", 0.1487, 0.6433, 0.9315], ["O", 0.7295, 0.4309, 0.7703], ["O", 0.4607, 0.6003, 0.8089], ["O", 0.5961, 0.5199, 0.8509]]}, "structure_after_r2scan": {"lattice_angstrom": [[9.228, 5.328, 0.0], [-9.228, 5.328, 0.0], [0.0, 0.0, 45.732]], "sites_fractional": [["Si", 0.9994, 0.5074, 0.6], ["Si", 0.1686, 0.8385, 0.6013], ["Si", 0.994, 0.9987, 0.5992], ["Si", 0.1726, 0.336, 0.5998], ["Si", 0.3356, 0.67, 0.5999], ["Si", 0.3325, 0.1669, 0.5994], ["Si", 0.5013, 0.4996, 0.5988], ["Si", 0.6657, 0.8382, 0.6003], ["Si", 0.5, 0.0027, 0.5998], ["Si", 0.6633, 0.3292, 0.5994], ["Si", 0.8354, 0.6717, 0.5996], ["Si", 0.8341, 0.1681, 0.5982], ["C", 0.1676, 0.6707, 0.5866], ["C", 0.3337, 0.0019, 0.586], ["C", 0.1648, 0.1662, 0.5864], ["C", 0.3356, 0.502, 0.5857], ["C", 0.5002, 0.8364, 0.586], ["C", 0.4991, 0.3325, 0.5854], ["C", 0.6676, 0.6704, 0.5866], ["C", 0.8317, 0.0012, 0.585], ["C", 0.6673, 0.1675, 0.5852], ["C", 0.8304, 0.501, 0.5865], ["C", 0.0012, 0.8356, 0.586], ["C", 0.0036, 0.3388, 0.587], ["Si", 0.1669, 0.6677, 0.5448], ["Si", 0.3332, 0.9999, 0.5446], ["Si", 0.1662, 0.1663, 0.5445], ["Si", 0.3336, 0.5002, 0.5443], ["Si", 0.5001, 0.834, 0.5446], ["Si", 0.4997, 0.3327, 0.5442], ["Si", 0.6669, 0.6677, 0.5446], ["Si", 0.8326, 0.9996, 0.544], ["Si", 0.6664, 0.1665, 0.5441], ["Si", 0.8325, 0.5, 0.5445], ["Si", 0.0003, 0.8335, 0.5445], ["Si", 0.0012, 0.3347, 0.5447], ["C", 0.1667, 0.5, 0.5305], ["C", 0.3333, 0.8333, 0.5305], ["C", 0.1667, 1.0, 0.5305], ["C", 0.3333, 0.3333, 0.5305], ["C", 0.5, 0.6667, 0.5305], ["C", 0.5, 0.1667, 0.5305], ["C", 0.6667, 0.5, 0.5305], ["C", 0.8333, 0.8333, 0.5305], ["C", 0.6667, 1.0, 0.5305], ["C", 0.8333, 0.3333, 0.5305], ["C", 0.0, 0.6667, 0.5305], ["C", 0.0, 0.1667, 0.5305], ["Si", 0.1667, 0.5, 0.4891], ["Si", 0.3333, 0.8333, 0.4891], ["Si", 0.1667, 1.0, 0.4891], ["Si", 0.3333, 0.3333, 0.4891], ["Si", 0.5, 0.6667, 0.4891], ["Si", 0.5, 0.1667, 0.4891], ["Si", 0.6667, 0.5, 0.4891], ["Si", 0.8333, 0.8333, 0.4891], ["Si", 0.6667, 1.0, 0.4891], ["Si", 0.8333, 0.3333, 0.4891], ["Si", 0.0, 0.6667, 0.4891], ["Si", 0.0, 0.1667, 0.4891], ["C", 0.1667, 0.6667, 0.4753], ["C", 0.3333, 0.0, 0.4753], ["C", 0.1667, 0.1667, 0.4753], ["C", 0.3333, 0.5, 0.4753], ["C", 0.5, 0.8333, 0.4753], ["C", 0.5, 0.3333, 0.4753], ["C", 0.6667, 0.6667, 0.4753], ["C", 0.8333, 0.0, 0.4753], ["C", 0.6667, 0.1667, 0.4753], ["C", 0.8333, 0.5, 0.4753], ["C", 0.0, 0.8333, 0.4753], ["C", 0.0, 0.3333, 0.4753], ["Si", 0.1667, 0.6667, 0.4341], ["Si", 0.3333, 0.0, 0.4341], ["Si", 0.1667, 0.1667, 0.4341], ["Si", 0.3333, 0.5, 0.4341], ["Si", 0.5, 0.8333, 0.4341], ["Si", 0.5, 0.3333, 0.4341], ["Si", 0.6667, 0.6667, 0.4341], ["Si", 0.8333, 0.0, 0.4341], ["Si", 0.6667, 0.1667, 0.4341], ["Si", 0.8333, 0.5, 0.4341], ["Si", 0.0, 0.8333, 0.4341], ["Si", 0.0, 0.3333, 0.4341], ["C", 1.0, 0.5, 0.4204], ["C", 0.1667, 0.8333, 0.4204], ["C", 0.0, 0.0, 0.4204], ["C", 0.1667, 0.3333, 0.4204], ["C", 0.3333, 0.6667, 0.4204], ["C", 0.3333, 0.1667, 0.4204], ["C", 0.5, 0.5, 0.4204], ["C", 0.6667, 0.8333, 0.4204], ["C", 0.5, 1.0, 0.4204], ["C", 0.6667, 0.3333, 0.4204], ["C", 0.8333, 0.6667, 0.4204], ["C", 0.8333, 0.1667, 0.4204], ["Si", 1.0, 0.5, 0.379], ["Si", 0.1667, 0.8333, 0.379], ["Si", 0.0, 0.0, 0.379], ["Si", 0.1667, 0.3333, 0.379], ["Si", 0.3333, 0.6667, 0.379], ["Si", 0.3333, 0.1667, 0.379], ["Si", 0.5, 0.5, 0.379], ["Si", 0.6667, 0.8333, 0.379], ["Si", 0.5, 1.0, 0.379], ["Si", 0.6667, 0.3333, 0.379], ["Si", 0.8333, 0.6667, 0.379], ["Si", 0.8333, 0.1667, 0.379], ["C", 0.1667, 0.6667, 0.3652], ["C", 0.3333, 0.0, 0.3652], ["C", 0.1667, 0.1667, 0.3652], ["C", 0.3333, 0.5, 0.3652], ["C", 0.5, 0.8333, 0.3652], ["C", 0.5, 0.3333, 0.3652], ["C", 0.6667, 0.6667, 0.3652], ["C", 0.8333, 0.0, 0.3652], ["C", 0.6667, 0.1667, 0.3652], ["C", 0.8333, 0.5, 0.3652], ["C", 0.0, 0.8333, 0.3652], ["C", 0.0, 0.3333, 0.3652], ["H", 0.1667, 0.6667, 0.3418], ["H", 0.3333, 0.0, 0.3418], ["H", 0.1667, 0.1667, 0.3418], ["H", 0.3333, 0.5, 0.3418], ["H", 0.5, 0.8333, 0.3418], ["H", 0.5, 0.3333, 0.3418], ["H", 0.6667, 0.6667, 0.3418], ["H", 0.8333, 0.0, 0.3418], ["H", 0.6667, 0.1667, 0.3418], ["H", 0.8333, 0.5, 0.3418], ["H", 0.0, 0.8333, 0.3418], ["H", 0.0, 0.3333, 0.3418], ["Si", 0.9977, 0.4955, 0.0009], ["Si", 0.1668, 0.8311, 0.9976], ["Si", 0.0004, 0.0027, 0.999], ["Si", 0.1692, 0.3316, 0.9991], ["Si", 0.329, 0.6627, 0.9999], ["Si", 0.3341, 0.1642, 0.9986], ["Si", 0.5015, 0.5044, 0.9997], ["Si", 0.6737, 0.8321, 0.9993], ["Si", 0.5042, 0.9939, 0.9997], ["Si", 0.6589, 0.3254, 0.0004], ["Si", 0.8296, 0.656, 0.0], ["Si", 0.8301, 0.1657, 0.9997], ["C", 0.1646, 0.6657, 0.0133], ["C", 0.3347, 0.9972, 0.0121], ["C", 0.1685, 0.1653, 0.0129], ["C", 0.3322, 0.4984, 0.0134], ["C", 0.5015, 0.8271, 0.013], ["C", 0.4965, 0.3334, 0.0131], ["C", 0.6687, 0.665, 0.0139], ["C", 0.8341, 0.0006, 0.0135], ["C", 0.6644, 0.1627, 0.0142], ["C", 0.83, 0.4923, 0.0142], ["C", 0.999, 0.8312, 0.0114], ["C", 0.0016, 0.3305, 0.0132], ["Si", 0.1663, 0.6669, 0.0548], ["Si", 0.3334, 0.9994, 0.0543], ["Si", 0.1671, 0.1666, 0.0546], ["Si", 0.3328, 0.4994, 0.0548], ["Si", 0.5006, 0.832, 0.0546], ["Si", 0.4989, 0.3335, 0.0547], ["Si", 0.6668, 0.6663, 0.055], ["Si", 0.8332, 0.0, 0.0548], ["Si", 0.6663, 0.1658, 0.0551], ["Si", 0.8324, 0.4984, 0.0552], ["Si", 1.0, 0.8331, 0.0541], ["Si", 0.0005, 0.3326, 0.0548], ["C", 0.1667, 0.5, 0.0687], ["C", 0.3333, 0.8333, 0.0687], ["C", 0.1667, 1.0, 0.0687], ["C", 0.3333, 0.3333, 0.0687], ["C", 0.5, 0.6667, 0.0687], ["C", 0.5, 0.1667, 0.0687], ["C", 0.6667, 0.5, 0.0687], ["C", 0.8333, 0.8333, 0.0687], ["C", 0.6667, 1.0, 0.0687], ["C", 0.8333, 0.3333, 0.0687], ["C", 0.0, 0.6667, 0.0687], ["C", 0.0, 0.1667, 0.0687], ["Si", 0.1667, 0.5, 0.1101], ["Si", 0.3333, 0.8333, 0.1101], ["Si", 0.1667, 1.0, 0.1101], ["Si", 0.3333, 0.3333, 0.1101], ["Si", 0.5, 0.6667, 0.1101], ["Si", 0.5, 0.1667, 0.1101], ["Si", 0.6667, 0.5, 0.1101], ["Si", 0.8333, 0.8333, 0.1101], ["Si", 0.6667, 1.0, 0.1101], ["Si", 0.8333, 0.3333, 0.1101], ["Si", 0.0, 0.6667, 0.1101], ["Si", 0.0, 0.1667, 0.1101], ["C", 0.1667, 0.6667, 0.1239], ["C", 0.3333, 0.0, 0.1239], ["C", 0.1667, 0.1667, 0.1239], ["C", 0.3333, 0.5, 0.1239], ["C", 0.5, 0.8333, 0.1239], ["C", 0.5, 0.3333, 0.1239], ["C", 0.6667, 0.6667, 0.1239], ["C", 0.8333, 0.0, 0.1239], ["C", 0.6667, 0.1667, 0.1239], ["C", 0.8333, 0.5, 0.1239], ["C", 0.0, 0.8333, 0.1239], ["C", 0.0, 0.3333, 0.1239], ["Si", 0.1667, 0.6667, 0.1652], ["Si", 0.3333, 0.0, 0.1652], ["Si", 0.1667, 0.1667, 0.1652], ["Si", 0.3333, 0.5, 0.1652], ["Si", 0.5, 0.8333, 0.1652], ["Si", 0.5, 0.3333, 0.1652], ["Si", 0.6667, 0.6667, 0.1652], ["Si", 0.8333, 0.0, 0.1652], ["Si", 0.6667, 0.1667, 0.1652], ["Si", 0.8333, 0.5, 0.1652], ["Si", 0.0, 0.8333, 0.1652], ["Si", 0.0, 0.3333, 0.1652], ["C", 1.0, 0.5, 0.1788], ["C", 0.1667, 0.8333, 0.1788], ["C", 0.0, 0.0, 0.1788], ["C", 0.1667, 0.3333, 0.1788], ["C", 0.3333, 0.6667, 0.1788], ["C", 0.3333, 0.1667, 0.1788], ["C", 0.5, 0.5, 0.1788], ["C", 0.6667, 0.8333, 0.1788], ["C", 0.5, 1.0, 0.1788], ["C", 0.6667, 0.3333, 0.1788], ["C", 0.8333, 0.6667, 0.1788], ["C", 0.8333, 0.1667, 0.1788], ["Si", 1.0, 0.5, 0.2202], ["Si", 0.1667, 0.8333, 0.2202], ["Si", 0.0, 0.0, 0.2202], ["Si", 0.1667, 0.3333, 0.2202], ["Si", 0.3333, 0.6667, 0.2202], ["Si", 0.3333, 0.1667, 0.2202], ["Si", 0.5, 0.5, 0.2202], ["Si", 0.6667, 0.8333, 0.2202], ["Si", 0.5, 1.0, 0.2202], ["Si", 0.6667, 0.3333, 0.2202], ["Si", 0.8333, 0.6667, 0.2202], ["Si", 0.8333, 0.1667, 0.2202], ["C", 0.1667, 0.6667, 0.234], ["C", 0.3333, 0.0, 0.234], ["C", 0.1667, 0.1667, 0.234], ["C", 0.3333, 0.5, 0.234], ["C", 0.5, 0.8333, 0.234], ["C", 0.5, 0.3333, 0.234], ["C", 0.6667, 0.6667, 0.234], ["C", 0.8333, 0.0, 0.234], ["C", 0.6667, 0.1667, 0.234], ["C", 0.8333, 0.5, 0.234], ["C", 0.0, 0.8333, 0.234], ["C", 0.0, 0.3333, 0.234], ["H", 0.1667, 0.6667, 0.2574], ["H", 0.3333, 0.0, 0.2574], ["H", 0.1667, 0.1667, 0.2574], ["H", 0.3333, 0.5, 0.2574], ["H", 0.5, 0.8333, 0.2574], ["H", 0.5, 0.3333, 0.2574], ["H", 0.6667, 0.6667, 0.2574], ["H", 0.8333, 0.0, 0.2574], ["H", 0.6667, 0.1667, 0.2574], ["H", 0.8333, 0.5, 0.2574], ["H", 0.0, 0.8333, 0.2574], ["H", 0.0, 0.3333, 0.2574], ["O", 0.9476, 0.0215, 0.9033], ["O", 0.3821, 0.3111, 0.7773], ["Dy", 0.3691, 0.5358, 0.6648], ["O", 0.9224, 0.5412, 0.8438], ["Er", 0.9314, 0.1997, 0.7247], ["O", 0.5268, 0.8053, 0.8563], ["Er", 0.2346, 0.3858, 0.799], ["O", 0.1638, 0.7559, 0.7208], ["O", 0.0175, 0.8788, 0.6906], ["O", 0.4865, 0.0794, 0.8929], ["O", 0.3818, 0.5325, 0.907], ["Dy", 0.0726, 0.6965, 0.6726], ["O", 0.7882, 0.9758, 0.7019], ["O", 0.9081, 0.8385, 0.8509], ["Er", 0.3789, 0.0063, 0.9368], ["Er", 0.3537, 0.9546, 0.7324], ["O", 0.8237, 0.2541, 0.6892], ["Er", 0.6519, 0.1621, 0.7895], ["O", 0.8391, 0.6776, 0.6363], ["Dy", 0.0095, 0.3498, 0.6595], ["O", 0.5151, 0.0204, 0.6979], ["O", 0.259, 0.7584, 0.829], ["Dy", 0.9877, 0.7977, 0.7382], ["O", 0.3342, 0.7975, 0.9101], ["O", 0.1413, 0.1548, 0.8179], ["O", 0.3296, 0.1651, 0.6357], ["Dy", 0.1473, 0.0899, 0.6663], ["O", 0.1068, 0.2293, 0.6963], ["O", 0.6557, 0.4027, 0.9007], ["Dy", 0.8798, 0.8215, 0.9364], ["O", 0.6038, 0.6381, 0.6841], ["Dy", 0.3013, 0.0909, 0.7998], ["Er", 0.9191, 0.1021, 0.804], ["Dy", 0.5815, 0.4515, 0.8027], ["O", 0.6868, 0.9603, 0.7922], ["O", 0.1756, 0.8306, 0.9607], ["Dy", 0.4072, 0.7577, 0.7973], ["O", 0.9798, 0.4263, 0.739], ["Er", 0.4996, 0.7117, 0.9362], ["Dy", 0.7642, 0.9086, 0.8706], ["O", 0.238, 0.99, 0.8473], ["Er", 0.9809, 0.3668, 0.8581], ["O", 0.1995, 0.5542, 0.7807], ["O", 0.5054, 0.4916, 0.6348], ["Dy", 0.3631, 0.3507, 0.9345], ["O", 0.9992, 0.0167, 0.9632], ["O", 0.5701, 0.3545, 0.6992], ["Er", 0.6832, 0.496, 0.661], ["Dy", 0.816, 0.8281, 0.669], ["Dy", 0.4908, 0.2569, 0.8702], ["O", 0.9815, 0.3844, 0.906], ["O", 0.4266, 0.7811, 0.7463], ["Dy", 0.6755, 0.0288, 0.6659], ["O", 0.4994, 0.5248, 0.9635], ["O", 0.344, 0.6686, 0.6352], ["O", 0.7455, 0.7454, 0.7455], ["Er", 0.1065, 0.0854, 0.8646], ["O", 0.3622, 0.4732, 0.7229], ["O", 0.9941, 0.7095, 0.7837], ["Dy", 0.2498, 0.2254, 0.7338], ["O", 0.725, 0.1421, 0.7467], ["O", 0.8272, 0.173, 0.9641], ["O", 0.8208, 0.6332, 0.9644], ["O", 0.1956, 0.429, 0.8449], ["Er", 0.3805, 0.8859, 0.8676], ["O", 0.6716, 0.853, 0.6365], ["Dy", 0.9836, 0.2006, 0.9348], ["O", 0.186, 0.338, 0.6366], ["O", 0.5113, 0.9795, 0.9641], ["O", 0.975, 0.9894, 0.6351], ["Er", 0.4719, 0.1528, 0.668], ["Dy", 0.2221, 0.5806, 0.7309], ["O", 0.1779, 0.3283, 0.962], ["O", 0.7011, 0.7343, 0.9022], ["O", 0.2952, 0.2289, 0.8909], ["Dy", 0.7871, 0.6024, 0.8766], ["O", 0.5253, 0.2351, 0.8205], ["Dy", 0.6575, 0.8995, 0.7435], ["O", 0.6401, 0.3119, 0.9652], ["Er", 0.4203, 0.5654, 0.8608], ["O", 0.6495, 0.3167, 0.6358], ["O", 0.317, 0.6563, 0.9638], ["O", 0.9918, 0.5163, 0.6363], ["Er", 0.8027, 0.4413, 0.9371], ["O", 0.9934, 0.4926, 0.965], ["O", 0.4299, 0.9976, 0.7798], ["O", 0.9133, 0.1291, 0.8516], ["Dy", 0.7561, 0.355, 0.7223], ["O", 0.6917, 0.8268, 0.9633], ["O", 0.9499, 0.6635, 0.9119], ["Er", 0.5882, 0.5463, 0.7245], ["O", 0.8471, 0.58, 0.6999], ["O", 0.5067, 0.0153, 0.6356], ["Dy", 0.0563, 0.765, 0.8289], ["O", 0.063, 0.2117, 0.763], ["O", 0.3046, 0.1054, 0.7005], ["Dy", 0.964, 0.4901, 0.7839], ["O", 0.1864, 0.0054, 0.7553], ["O", 0.8858, 0.2839, 0.8084], ["O", 0.1679, 0.8474, 0.6371], ["O", 0.8376, 0.1702, 0.6339], ["O", 0.3364, 0.1618, 0.962], ["O", 0.1721, 0.5455, 0.684], ["Dy", 0.1387, 0.6344, 0.9316], ["O", 0.7171, 0.3941, 0.7708], ["O", 0.4488, 0.5708, 0.8075], ["O", 0.5744, 0.4903, 0.8501]]}, "definitions": "The barrier for holes is the channel's valence edge less the insulator's, and that for electrons is the insulator's conduction edge less the channel's. By our own rule, the glass's valence edge passes over one filled level for every 20 anions, which in oxides usually puts it 0.2 to 0.7 eV under the highest, and with nitrogen can put it further. Its conduction edge passes over up to as many empty levels that are spread over fewer than ten atoms.", "run_times": ["r²SCAN and HSE06 on the channel's crystal in our DFT code (8 atoms): 8 s on 16 vCPUs (Intel Xeon).", "melt, quench and vibrations of the glass with PET-MAD, 6 runs (100 atoms): 911 to 1,577 s each on 4 vCPUs (AMD EPYC, Intel Xeon).", "r²SCAN relaxation of the glass in our DFT code, 6 runs (100 atoms): 130 to 824 s each on 16 vCPUs (Intel Xeon).", "levels of the glass in our DFT code, once with HSE06 and twice with dielectric-dependent PBE0, 6 runs (100 atoms): 426 to 538 s each on 16 vCPUs (Intel Xeon).", "melt and quench of the insulator on the channel with PET-MAD, 10 runs (275 atoms): 798 to 2,029 s each on 16 vCPUs (AMD EPYC, Intel Xeon).", "r²SCAN relaxation of the stack in our DFT code, 10 runs (371 atoms): 338 to 924 s each on 16 vCPUs (Intel Xeon)."]}